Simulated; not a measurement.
{"formula": "Li4Eu3Bi4", "space_group": "Immm", "property": "plasma frequency and Fermi velocity", "method": {"name": "r²SCAN+rVV10", "program": "The DFT code and BoltzTraP2 26.3.1", "known_error": "In our tests on 28 metals, its plasma frequencies missed the measured ones by 13% in the median and were mostly too high, most of all in the magnets Fe and FeSn, at 1.7 and 2.6 times the measured."}, "notes": ["BoltzTraP2 interpolated the bands from 313 irreducible k-points. The sums over the Fermi surface are at 300 K, without spin–orbit coupling. The plasma frequency is Drude's, unscreened. All electrons are taken to have one mean free path λ, which isn't calculated. Correlations that make electrons heavier are left out.", "These are the figures of the magnetic order that is given, and can change much with that order.", "The remaining notes are on the crystal's structure and ground state.", "r²SCAN puts Eu's filled 4f levels too high, which narrows the gap of a compound of divalent Eu or closes it, and its volume can be 5% too small."], "caution": "The crystal's structure or ground state is in some doubt; see the notes after the results.", "values": {"plasma_frequency_eV": 1.94, "rms_fermi_velocity_1e5_m_per_s": 3.32, "resistivity_times_mean_free_path_1e-16_ohm_m2": 52.9, "lowest_plasma_frequency_eV": 1.01, "highest_plasma_frequency_eV": 2.75, "resistivity_times_mean_free_path_along_best_axis_1e-16_ohm_m2": 34.5, "resistivity_times_mean_free_path_along_worst_axis_1e-16_ohm_m2": 129, "spin_polarisation_of_current_percent": -3}, "structure": {"cell": {"a": 4.773, "b": 7.599, "c": 15.707}, "sites": [["Li", "8l", 0, 0.3089, 0.3246], ["Eu", "2a", 0, 0, 0], ["Eu", "4j", 0.5, 0, 0.3733], ["Bi", "4h", 0, 0.2066, 0.5], ["Bi", "4i", 0, 0, 0.2154]], "relaxed_in": "r²SCAN+rVV10", "starting_structure": "a calculated one from the Open Quantum Materials Database"}, "ground_state": {"method": "r²SCAN+rVV10", "program": "dft", "energy_above_hull_meV_per_atom": 0, "magnetic_order": "ferromagnetic", "kind_of_order_is_decided_in_this_method": false}, "notes_on_the_results": {"notes": ["The plasma frequency is 2.75 eV along b, 1.64 along a and 1.01 along c, with a root mean square of 1.94.", "The resistivity times λ is 34.5 × 10⁻¹⁶ Ω m² along b, 49.9 along a and 129 along c, with a harmonic mean of 52.9.", "The mean plasma frequency is 1.35 eV for the majority spin and 1.39 eV for the minority spin, which add in squares. In these sums the two spins have 0.30 and 0.04 states per eV and atom, with root-mean-square velocities of 2.44 and 7.36 × 10⁵ m/s. With one relaxation time, the current's spin polarisation is 3%, in favour of the minority spin.", "The remaining notes are on the crystal's structure and ground state.", "The magnetic order is undecided, since the lowest states are too close to rank with confidence.", "Spin–orbit coupling takes the ground state's density of states at the Fermi level from 0.34 to 0.50 per eV per atom.", "r²SCAN+rVV10 can choose the wrong magnetic order in a metal."]}, "run_times": {"this_property": ["r²SCAN+rVV10 single point with band energies, 5 runs (11 atoms, 400 k-points, spin-polarised): from 22 s (bands at 159 k-points) to 85 s (bands at 320 k-points) on 16 vCPUs, summing to 4.3 min.", "BoltzTraP2, band interpolation and Boltzmann transport, 3 runs (11 atoms, 27 bands): from 6 s (51 irreducible k-points) to 12 s (313 irreducible k-points) on 4 vCPUs (AMD EPYC), summing to 24 s.", "Together these used 71 vCPU-minutes."]}}